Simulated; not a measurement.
{"formula": "K2LiRhBr6", "space_group": "P-3m1", "property": "orbital make-up of the electronic states", "method": {"name": "r²SCAN+rVV10, with Löwdin's projections of the states", "program": "our DFT code", "known_error": "In our tests on 61 crystals, our DFT code and VASP agreed within 0.05 eV on a centre and 1 point on a share nine times in ten, but another choice of orbitals often changes a share by 10 to 60% of itself, and typically moves a centre by 0.1 eV, or by 0.3 for an early metal's d and 0.7 for a metal's p."}, "notes": ["Our DFT code projects the states on free atoms' orbitals, made orthogonal by Löwdin's method, and our own script averages over energy, so counts and shares are approximate.", "A shell's centre is the mean energy of the middle 80% of its filled states, over all its element's atoms, and its marks are the means around their 10% and 90% points. Its count includes its share of the bonds, so a formally empty shell has one too.", "Energies are from the valence-band top, and states are counted down to −12 eV, or −17 for K 3p and Br 4p. A shell may have gaps between its marks, so its centre is a mean and needn't be a level. Weight in a distant band can pull a mark far out, and the centre too.", "The shares of the highest filled and the lowest empty state are means over any states that are degenerate with them. Those within 0.3 eV can differ, since a flatter band nearby can outweigh that state.", "The rest of the states lies in shells that aren't named, such as most elements' outer s, or in no orbital, as between the atoms. Most metals' empty p shells aren't projected on, so their neighbours' counts and shares take in part of that weight.", "These states are calculated without spin–orbit coupling, which would split Br 4p.", "The remaining notes are on the crystal's structure and ground state.", "In our tests on compounds of Rh, Ir, Pd, Pt or Au with oxygen or a halogen, the gap in r²SCAN+rVV10 was typically 30 to 50% narrower than HSE06's, which may itself be too wide."], "structure": {"cell": {"a": 7.183, "c": 6.324}, "sites": [["K", "2d", "1/3", "2/3", 0.2992], ["Li", "1a", 0, 0, 0], ["Rh", "1b", 0, 0, 0.5], ["Br", "6i", 0.1634, 0.8366, 0.7293]], "relaxed_in": "r²SCAN+rVV10", "starting_structure": "a calculated one, made by putting other elements into a structure from the Materials Project or the Crystallography Open Database and relaxing it with the learned potential PET-OMat"}, "values": {"filled_shells": {"K 3p": {"electrons_per_atom": 6.0, "centre_eV": -12.84, "lower_mark_eV": -12.9, "upper_mark_eV": -12.8}, "Rh 4d": {"electrons_per_atom": 7.8, "centre_eV": -1.93, "lower_mark_eV": -3.8, "upper_mark_eV": -0.1}, "Br 4p": {"electrons_per_atom": 5.5, "centre_eV": -2.1, "lower_mark_eV": -3.8, "upper_mark_eV": -0.6}}, "shares_within_0.3_eV_of_the_valence_band_top_percent": {"Rh 4d": 55, "Br 4p": 43, "the rest": 1}, "shares_within_0.3_eV_of_the_conduction_band_bottom_percent": {"Rh 4d": 49, "Br 4p": 43, "the rest": 8}, "shares_of_the_highest_filled_state_percent": {"Rh 4d": 55, "Br 4p": 44, "the rest": 1}, "shares_of_the_lowest_empty_state_percent": {"Rh 4d": 51, "Br 4p": 40, "the rest": 9}}, "ground_state": {"method": "r²SCAN+rVV10", "program": "our DFT code", "energy_above_hull_meV_per_atom": 6, "magnetic_order": "none"}, "notes_on_the_results": {"notes": ["The highest energy at which K 3p holds most of the states is −12.80 eV, and the next band begins 8.10 eV above that."]}, "run_times": {"this_property": ["Our DFT code, r²SCAN+rVV10 single point with density of states (10 atoms, 4×4×4 k-mesh, 9×9×9 k-mesh for the density of states): 23 s on 16 vCPUs (Intel Xeon)."]}}